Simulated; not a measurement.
{"formula": "GaAl3P4", "space_group": "P-43m", "property": "a dopant's or impurity's charge states, levels and formation energy", "of": {"defect": "interstitial Ta"}, "series": ["Guests between the atoms in GaAl3P4 (P-43m)", "Ta between the atoms in different crystals"], "results": {"r²SCAN": {"method": {"name": "r²SCAN supercell at one k-point, searched from several starting structures in PBEsol, corrected for its size, and set against HSE06's band edges, with the energies of the states that are stable or nearly so from a larger supercell of 96 atoms", "program": "VASP 6.6.1 for the supercells and the alignment of the band edges, and our DFT code for the host's permittivities, gap in HSE06 and competing phases, with our own scripts for the search, the relaxations and the size correction", "known_error": "As it's run here, against 10 measured levels of interstitials (all in Si or Ge), this method was 0.08 eV off on average, or 7% of the gap (18% at worst), where guessing mid-gap is 27% off. Any that it didn't find in the gap (2) count as at its edge. That passed our mark. As it's run here, against 33 measured levels of 4d and 5d metals on a site (21 in Si or Ge), this method was 0.18 eV off on average, or 14% of the gap (35% at worst), and mostly too high, where guessing mid-gap is 26% off. Any that it didn't find in the gap (5) count as at its edge. That passed our mark. The tests of the method as it's run here weren't blind: the calculation, and our rules for which values count, were refined after results on those cases had been seen, though nothing was fitted to them. Formation energies were checked only for 8 interstitial 3d metals in Si, and were 0.43 eV (16%) from measured ones on average, and mostly too low.", "formation_energies": "They are VASP's, all lowered by 0.03 eV, which is our DFT code's difference from it on single points at a charge of +1, each with its own elements. That is because VASP's PAW files here are lighter."}, "values": {"host_band_gap_in_HSE06_eV": 2.31, "stable_charges": [3, 2, 1, 0, -1], "transition_levels": [{"charges": "+3/+2", "above_valence_band_eV": 0.01, "below_conduction_band_eV": 2.3}, {"charges": "+2/+1", "above_valence_band_eV": 1.05, "below_conduction_band_eV": 1.25}, {"charges": "+1/0", "above_valence_band_eV": 1.77, "below_conduction_band_eV": 0.53}, {"charges": "0/-1", "above_valence_band_eV": 2.28, "below_conduction_band_eV": 0.02}], "formation_energy_with_fermi_level_at_valence_band_top_eV": {"+5": 2.67, "+4": 2.51, "+3": 2.2, "+2": 2.21, "+1": 3.26, "0": 5.04, "-1": 7.32}, "formation_energy_with_fermi_level_in_mid_gap_eV": 4.42, "growth_for_these_energies": {"favours_the_defect": "most", "chemical_potentials_from_elements_at_0_K_eV": {"Ta": -1.0}, "in_equilibrium_with": ["elemental Ga", "solid GaP from the Materials Project", "solid TaP from the Materials Project"]}, "unpaired_electrons": {"+3": 2, "+2": 3, "+1": 2, "0": 1, "-1": 0}, "capture_of_a_carrier": {"charge_before": 2, "captures": "electron", "zero_phonon_line_eV": 1.25, "relaxation_energy_eV": 0.16, "mean_phonon_energy_meV": 34, "huang_rhys_factor": 4.8, "classical_barrier_to_nonradiative_capture_eV": 1.8, "emission_peak_if_radiative_eV": 1.09, "emission_width_at_300_K_eV": 0.23}}, "bader_charges": {"method": "Bader's partition of r²SCAN's density in our DFT code, on VASP's structures and spins, in units of e. They are usually much smaller than formal charges.", "by_the_cell's_charge": {"+3": {"guest": 1.15, "nearest_neighbours": [{"element": "Ga", "count": 1, "mean_charge": 0.81, "in_the_perfect_crystal": 0.93}, {"element": "Al", "count": 3, "mean_charge": 2.2, "in_the_perfect_crystal": 2.21}, {"element": "P", "count": 6, "mean_charge": -1.78, "in_the_perfect_crystal": -1.89}]}, "+2": {"guest": 0.91, "nearest_neighbours": [{"element": "Ga", "count": 1, "mean_charge": 0.79, "in_the_perfect_crystal": 0.93}, {"element": "Al", "count": 3, "mean_charge": 2.2, "in_the_perfect_crystal": 2.21}, {"element": "P", "count": 6, "mean_charge": -1.82, "in_the_perfect_crystal": -1.89}]}, "+1": {"guest": 0.78, "nearest_neighbours": [{"element": "Ga", "count": 1, "mean_charge": 0.69, "in_the_perfect_crystal": 0.93}, {"element": "Al", "count": 3, "mean_charge": 2.21, "in_the_perfect_crystal": 2.21}, {"element": "P", "count": 6, "mean_charge": -1.87, "in_the_perfect_crystal": -1.89}]}, "0": {"guest": 0.5, "nearest_neighbours": [{"element": "Ga", "count": 1, "mean_charge": 0.66, "in_the_perfect_crystal": 0.93}, {"element": "Al", "count": 3, "mean_charge": 2.2, "in_the_perfect_crystal": 2.21}, {"element": "P", "count": 6, "mean_charge": -1.9, "in_the_perfect_crystal": -1.89}]}, "−1": {"guest": 0.25, "nearest_neighbours": [{"element": "Ga", "count": 1, "mean_charge": 0.63, "in_the_perfect_crystal": 0.93}, {"element": "Al", "count": 3, "mean_charge": 2.2, "in_the_perfect_crystal": 2.21}, {"element": "P", "count": 6, "mean_charge": -1.93, "in_the_perfect_crystal": -1.89}]}}}, "second_code": {"method": "Our DFT code repeated the stable states in r²SCAN as single points on VASP's structures and spins, with its own PAW files and its own energies of the elements. It then searched each for a lower electronic state, with the spin free and the atoms held. The structures, the band edges, any change in a larger supercell and any hydrogen-like estimate are taken from the first calculation, so those aren't checked.", "levels_above_valence_band": {"(+3/+2)": {"VASP_eV": 0.01, "dft_eV": 0.02, "difference_as_percent_of_the_gap": 0.3}, "(+2/+1)": {"VASP_eV": 1.05, "dft_eV": 1.06, "difference_as_percent_of_the_gap": 0.2}, "(+1/0)": {"VASP_eV": 1.77, "dft_eV": 1.77, "difference_as_percent_of_the_gap": -0.1}, "(0/−1)": {"VASP_eV": 2.28, "dft_eV": 2.28, "difference_as_percent_of_the_gap": -0.3}}, "formation_energy_from_the_elements_in_mid_gap": {"VASP_eV": 3.45, "dft_eV": 3.42, "difference_as_percent": -1.0}, "search_by_charge": {"+3": "It found no state more than 0.05 eV lower.", "+2": "It found no state more than 0.05 eV lower.", "+1": "It found no state more than 0.05 eV lower.", "0": "It found no state more than 0.05 eV lower.", "−1": "It found no state more than 0.05 eV lower."}}, "g0w0": {"method": "Our DFT code ran G₀W₀ from r²SCAN, without spin–orbit coupling, on the host's own cell, with a k-mesh of 3×3×3, and on the defect's closed shells, with the supercell's 48 sites and one k-point. A closed shell's quasiparticle gives the level with the atoms held, and our own code corrects that for the cell's size, taking its charge as a point. VASP's energy of the relaxation that follows is added where an electron leaves, and subtracted where one arrives. A level that takes several electrons at once is the mean of its steps. These levels weren't converged in the cell's size or checked against measurements, and a d or f level can depend strongly on the functional from which G₀W₀ starts.", "host's_gap_eV": 2.62, "levels": {"(0/−1)": {"r²SCAN's_level_as_percent_of_HSE06's_gap": 99, "G₀W₀'s_level_above_its_valence_band_eV": 2.47, "as_percent_of_its_gap": 94, "steps": [{"from_charge": -1, "to_charge": 0, "G₀W₀'s_level_with_the_atoms_held_eV": 2.3, "r²SCAN's_relaxation_energy_eV": 0.15, "change_in_a_larger_supercell_eV": 0.02}]}}}}, "HSE06": {"method": {"name": "HSE06 supercell at one k-point, with the atoms relaxed from where r²SCAN left them after a search in PBEsol, and corrected for its size, with r²SCAN's changes of energy in a larger supercell of 96 atoms", "program": "Our DFT code, after the semilocal runs in VASP 6.6.1, with our own scripts for the search, the relaxations and the size correction", "known_error": "As it's run here, against 9 measured levels of interstitials (all in Si or Ge), this method was 0.13 eV off on average, or 12% of the gap (28% at worst), where guessing mid-gap is 26% off. Any that it didn't find in the gap (2) count as at its edge. That missed our pass mark, since it lacked over a fifth of the levels. It gave no value for 1 more. As it's run here, against 33 measured levels of 4d and 5d metals on a site (21 in Si or Ge), this method was 0.12 eV off on average, or 10% of the gap (32% at worst), and mostly too high, where guessing mid-gap is 26% off. Any that it didn't find in the gap (6) count as at its edge. That passed our mark. The tests of the method as it's run here weren't blind: the calculation, and our rules for which values count, were refined after results on those cases had been seen, though nothing was fitted to them."}, "values": {"host_band_gap_eV": 2.31, "stable_charges": [2, 1, 0, -1], "transition_levels": [{"charges": "+2/+1", "above_valence_band_eV": 1.07, "below_conduction_band_eV": 1.24}, {"charges": "+1/0", "above_valence_band_eV": 1.8, "below_conduction_band_eV": 0.5}, {"charges": "0/-1", "above_valence_band_eV": 2.31, "below_conduction_band_eV": 0.0}], "capture_of_a_carrier": {"charge_before": 2, "captures": "electron", "zero_phonon_line_eV": 1.24, "relaxation_energy_eV": 0.19, "mean_phonon_energy_meV": 34, "huang_rhys_factor": 5.4, "classical_barrier_to_nonradiative_capture_eV": 1.48, "emission_peak_if_radiative_eV": 1.05, "emission_width_at_300_K_eV": 0.25}}}, "DD-RSH-CAM": {"method": {"name": "DD-RSH-CAM supercell at one k-point, with the atoms relaxed from where r²SCAN left them after a search in PBEsol, and corrected for its size, with r²SCAN's changes of energy in a larger supercell of 96 atoms", "program": "Our DFT code, after the semilocal runs in VASP 6.6.1, with our own scripts for the search, the relaxations and the size correction", "known_error": "As it's run here, against 9 measured levels of interstitials (all in Si or Ge), this method was 0.23 eV off on average, or 20% of the gap (54% at worst), and mostly too high, where guessing mid-gap is 26% off. Any that it didn't find in the gap (2) count as at its edge. That missed our pass mark, since it lacked over a fifth of the levels. It gave no value for 1 more. As it's run here, against 31 measured levels of 4d and 5d metals on a site (21 in Si or Ge), this method was 0.17 eV off on average, or 13% of the gap (32% at worst), and mostly too high, where guessing mid-gap is 25% off. Any that it didn't find in the gap (6) count as at its edge. That passed our mark. It gave no value for 2 more. The tests of the method as it's run here weren't blind: the calculation, and our rules for which values count, were refined after results on those cases had been seen, though nothing was fitted to them."}, "values": {"host_band_gap_eV": 2.46, "stable_charges": [3, 2, 1, 0, -1], "transition_levels": [{"charges": "+3/+2", "above_valence_band_eV": 0.03, "below_conduction_band_eV": 2.43}, {"charges": "+2/+1", "above_valence_band_eV": 1.21, "below_conduction_band_eV": 1.25}, {"charges": "+1/0", "above_valence_band_eV": 1.89, "below_conduction_band_eV": 0.57}, {"charges": "0/-1", "above_valence_band_eV": 2.39, "below_conduction_band_eV": 0.07}], "capture_of_a_carrier": {"charge_before": 2, "captures": "electron", "zero_phonon_line_eV": 1.25, "relaxation_energy_eV": 0.17, "mean_phonon_energy_meV": 35, "huang_rhys_factor": 4.9, "classical_barrier_to_nonradiative_capture_eV": 1.69, "emission_peak_if_radiative_eV": 1.08, "emission_width_at_300_K_eV": 0.24}}}}, "agreement": "The functionals r²SCAN, HSE06 and DD-RSH-CAM agree that this defect can turn positive (a donor level) or negative (an acceptor level), but not on its charges: in r²SCAN and DD-RSH-CAM it is stable at a charge of +3, +2, +1, 0 and −1; in HSE06 at +2, +1, 0 and −1. A level counts here however deep it is, and needn't dope the crystal. Of the levels that can be compared, (+2/+1) differs most: r²SCAN, HSE06 and DD-RSH-CAM put it 45%, 46% and 49% of the way up their gaps, and differ by 4% of the gap. These results aren't independent: the hybrids start from r²SCAN's structures and spins, or from each other's, and try no other charge, and r²SCAN takes HSE06's band edges.", "formation_energy_from_the_elements_in_mid_gap": {"about": "The guest comes from its element at 0 K, and any atom that it replaces returns to its own, so no compound limits their chemical potentials. The Fermi level is in the middle of HSE06's gap, and each method has its own lowest charge there. The elements have r²SCAN's structures and magnetic orders in each method, but for weak moments and moves worth under 0.05 eV, and any change that r²SCAN found in a larger supercell is added in each. Unless it's noted otherwise, the r²SCAN and rev-vdW-DF2 values are VASP's, shifted by our DFT code's difference from it on single points in r²SCAN. The HSE06 value comes from the same code and supercells as its levels, with no dispersion forces. The rev-vdW-DF2 value comes from single points in VASP on r²SCAN's structures and spins, at each charge within 0.5 eV of the lowest in r²SCAN. HSE06's and rev-vdW-DF2's formation energies haven't been checked against measurements. HSE06's value rests on elemental Ta, and a hybrid is poorly suited to a metal with partly filled d bands.", "r²SCAN": {"program": "VASP, shifted towards our DFT code", "charge": 1, "energy_eV": 3.42}, "HSE06": {"program": "our DFT code", "charge": 1, "energy_eV": 3.36, "by_charge_with_fermi_level_at_valence_band_top_eV": {"+2": 1.14, "+1": 2.21, "0": 4.01, "−1": 6.32}}, "rev-vdW-DF2": {"program": "VASP, shifted towards our DFT code", "charge": 1, "energy_eV": 3.57}, "agreement": {"on_the_sign": "they agree", "spread_eV": 0.21, "spread_as_percent_of_the_mean_size": 6}}, "explaining_quantities": {"about": "These are for the first supercell, and the charges that came out stable, except those whose energy is only an estimate. Each functional relaxes from the last one's structure, and stops once it's predicted to gain under 8 meV more (16 in r²SCAN, after its first step), so distances may be a few hundredths of an Å off its own minimum, or still the last one's. One k-point can split bonds that should be equal, by as much as 6% for a soft centre in a narrow gap, and so a splitting of that size doesn't show a real distortion. A guest's move off its site may be false too. Orbitals are Kohn–Sham ones at the supercell's one k-point, which misses the band edges, and count from that functional's own valence-band top with no correction for the cell's charge, so they aren't transition levels. The nearest atoms needn't all be bonded.", "host_band_edges_on_r²SCAN's_structure_with_the_mean_potentials_aligned": {"r²SCAN": {"valence_band_top_eV": 0.0, "conduction_band_bottom_eV": 1.94}, "HSE06": {"valence_band_top_eV": -0.29, "conduction_band_bottom_eV": 2.02}}, "host_static_permittivity_in_r²SCAN_principal_values": [10.0, 10.0, 10.0], "r²SCAN": {"moments_and_shares": "within VASP's atomic spheres", "by_charge": {"+3": {"nearest_atoms_Å": {"Ga": [2.63], "Al": [2.63, 2.65, 2.65], "P": [2.64, 2.66, 2.71, 2.72, 2.74, 2.75]}, "largest_move_of_a_host_atom_Å": 0.31, "the_cell's_moment_μB": 2, "moment_on_the_guest_μB": 1.04, "highest_filled_orbital": {"eV": 0.05, "percent_on_the_guest": 59}, "lowest_empty_orbital": {"eV": 0.61, "percent_on_the_guest": 63}}, "+2": {"nearest_atoms_Å": {"Ga": [2.58], "Al": [2.61, 2.63, 2.63], "P": [2.71, 2.71, 2.71, 2.73, 2.73, 2.73]}, "largest_move_of_a_host_atom_Å": 0.25, "the_cell's_moment_μB": 3, "moment_on_the_guest_μB": 1.44, "highest_filled_orbital": {"eV": 0.4, "percent_on_the_guest": 60}, "lowest_empty_orbital": {"eV": 1.36, "percent_on_the_guest": 54}}, "+1": {"nearest_atoms_Å": {"Ga": [2.49], "Al": [2.61, 2.63, 2.63], "P": [2.72, 2.72, 2.73, 2.74, 2.74, 2.77]}, "largest_move_of_a_host_atom_Å": 0.24, "the_cell's_moment_μB": 2, "moment_on_the_guest_μB": 1.0, "highest_filled_orbital": {"eV": 1.05, "percent_on_the_guest": 53}, "lowest_empty_orbital": {"eV": 1.63, "percent_on_the_guest": 61}}, "0": {"nearest_atoms_Å": {"Ga": [2.48], "Al": [2.59, 2.59, 2.59], "P": [2.73, 2.73, 2.73, 2.73, 2.75, 2.78]}, "largest_move_of_a_host_atom_Å": 0.21, "the_cell's_moment_μB": 1, "moment_on_the_guest_μB": 0.52, "highest_filled_orbital": {"eV": 1.38, "percent_on_the_guest": 64}, "lowest_empty_orbital": {"eV": 1.98, "percent_on_the_guest": 64}}, "-1": {"nearest_atoms_Å": {"Ga": [2.47], "Al": [2.55, 2.57, 2.58], "P": [2.71, 2.74, 2.75, 2.76, 2.76, 2.77]}, "largest_move_of_a_host_atom_Å": 0.2, "the_cell's_moment_μB": 0, "highest_filled_orbital": {"eV": 1.66, "percent_on_the_guest": 66}, "lowest_empty_orbital": {"eV": 2.5, "percent_on_the_guest": 21}}}}, "HSE06": {"moments_and_shares": "Hirshfeld's and Voronoi's, in our DFT code", "by_charge": {"+2": {"nearest_atoms_Å": {"Ga": [2.6], "Al": [2.63, 2.64, 2.64], "P": [2.7, 2.7, 2.7, 2.7, 2.71, 2.71]}, "largest_move_of_a_host_atom_Å": 0.27, "the_cell's_moment_μB": 3, "moment_on_the_guest_μB": 1.63, "highest_filled_orbital": {"eV": 0.43, "percent_on_the_guest": 38}, "lowest_empty_orbital": {"eV": 1.88, "percent_on_the_guest": 27}}, "+1": {"nearest_atoms_Å": {"Ga": [2.5], "Al": [2.63, 2.66, 2.66], "P": [2.7, 2.7, 2.71, 2.72, 2.72, 2.75]}, "largest_move_of_a_host_atom_Å": 0.26, "the_cell's_moment_μB": 2, "moment_on_the_guest_μB": 1.13, "highest_filled_orbital": {"eV": 1.16, "percent_on_the_guest": 31}, "lowest_empty_orbital": {"eV": 2.14, "percent_on_the_guest": 25}}, "0": {"nearest_atoms_Å": {"Ga": [2.5], "Al": [2.6, 2.6, 2.62], "P": [2.71, 2.71, 2.72, 2.72, 2.74, 2.76]}, "largest_move_of_a_host_atom_Å": 0.23, "the_cell's_moment_μB": 1, "moment_on_the_guest_μB": 0.59, "highest_filled_orbital": {"eV": 1.49, "percent_on_the_guest": 35}, "lowest_empty_orbital": {"eV": 2.52, "percent_on_the_guest": 31}}, "-1": {"nearest_atoms_Å": {"Ga": [2.5], "Al": [2.57, 2.59, 2.59], "P": [2.7, 2.73, 2.73, 2.74, 2.74, 2.74]}, "largest_move_of_a_host_atom_Å": 0.22, "the_cell's_moment_μB": 0, "highest_filled_orbital": {"eV": 1.73, "percent_on_the_guest": 39}, "lowest_empty_orbital": {"eV": 2.89, "percent_on_the_guest": 6}}}}, "DD-RSH-CAM": {"moments_and_shares": "Hirshfeld's and Voronoi's, in our DFT code", "by_charge": {"+3": {"nearest_atoms_Å": {"P": [2.63, 2.64, 2.7, 2.7, 2.71, 2.72], "Al": [2.66, 2.67, 2.67], "Ga": [2.66]}, "largest_move_of_a_host_atom_Å": 0.34, "the_cell's_moment_μB": 2, "moment_on_the_guest_μB": 1.18, "highest_filled_orbital": {"eV": -0.01, "percent_on_the_guest": 35}, "lowest_empty_orbital": {"eV": 1.31, "percent_on_the_guest": 40}}, "+2": {"nearest_atoms_Å": {"Ga": [2.61], "Al": [2.63, 2.64, 2.64], "P": [2.7, 2.7, 2.7, 2.7, 2.7, 2.71]}, "largest_move_of_a_host_atom_Å": 0.28, "the_cell's_moment_μB": 3, "moment_on_the_guest_μB": 1.65, "highest_filled_orbital": {"eV": 0.38, "percent_on_the_guest": 38}, "lowest_empty_orbital": {"eV": 2.1, "percent_on_the_guest": 26}}, "+1": {"nearest_atoms_Å": {"Ga": [2.52], "Al": [2.63, 2.65, 2.65], "P": [2.7, 2.7, 2.71, 2.71, 2.72, 2.75]}, "largest_move_of_a_host_atom_Å": 0.26, "the_cell's_moment_μB": 2, "moment_on_the_guest_μB": 1.15, "highest_filled_orbital": {"eV": 1.19, "percent_on_the_guest": 31}, "lowest_empty_orbital": {"eV": 2.33, "percent_on_the_guest": 24}}, "0": {"nearest_atoms_Å": {"Ga": [2.51], "Al": [2.6, 2.6, 2.61], "P": [2.7, 2.71, 2.72, 2.72, 2.74, 2.75]}, "largest_move_of_a_host_atom_Å": 0.23, "the_cell's_moment_μB": 1, "moment_on_the_guest_μB": 0.61, "highest_filled_orbital": {"eV": 1.48, "percent_on_the_guest": 34}, "lowest_empty_orbital": {"eV": 2.71, "percent_on_the_guest": 30}}, "-1": {"nearest_atoms_Å": {"Ga": [2.5], "Al": [2.56, 2.58, 2.58], "P": [2.71, 2.73, 2.73, 2.73, 2.74, 2.74]}, "largest_move_of_a_host_atom_Å": 0.22, "the_cell's_moment_μB": 0, "highest_filled_orbital": {"eV": 1.7, "percent_on_the_guest": 39}, "lowest_empty_orbital": {"eV": 3.07, "percent_on_the_guest": 6}}}}}, "structure": {"host": {"relaxed_in": "r²SCAN", "relaxed_by": "our DFT code", "cell": {"a": 5.473}, "sites": [["Ga", "1a", 0, 0, 0], ["Al", "3c", 0, 0.5, 0.5], ["P", "4e", 0.2502, 0.2502, 0.2502]], "starting_structure": "an ordered model of a disordered alloy, made by putting other elements into a structure from the Materials Project or the Crystallography Open Database and relaxing it with the learned potential PET-OMat"}, "defect_in_r²SCAN": {"supercell_vectors_Å": [[-5.473, -5.473, 5.473], [-5.473, 5.473, 5.473], [-5.473, 0.0, -10.945]], "the_16_nearest_atoms_from_the_guest_by_charge_Å": {"+3": [["Ga", 1.45, -1.59, -1.5], ["Al", -1.52, -1.53, 1.52], ["P", 2.64, 0.0, 0.04], ["Al", 1.44, 1.58, 1.56], ["Al", -1.57, 1.57, -1.44], ["P", -0.08, 0.0, -2.66], ["P", 0.0, -0.01, 2.71], ["P", -2.72, -0.01, 0.02], ["P", -0.04, 2.74, 0.03], ["P", -0.04, -2.74, 0.03], ["Al", 1.31, 1.37, -4.08], ["Al", 4.08, 1.38, -1.31], ["Al", 4.06, -1.4, 1.41], ["Al", 1.36, -4.1, 1.43], ["Al", -1.45, -1.4, -4.08], ["Al", -1.45, -4.1, -1.37]], "+2": [["Ga", 1.48, -1.49, -1.49], ["Al", -1.52, -1.47, 1.53], ["Al", 1.49, 1.53, 1.53], ["Al", -1.54, 1.53, -1.48], ["P", -0.07, 0.03, -2.71], ["P", 2.71, 0.03, 0.06], ["P", -0.04, -2.71, 0.04], ["P", -0.03, 2.73, 0.03], ["P", -2.73, 0.01, 0.02], ["P", 0.0, 0.01, 2.73], ["Al", 1.33, 1.38, -4.09], ["Al", -1.42, -4.07, -1.36], ["Al", 1.37, -4.07, 1.42], ["Al", 4.1, 1.39, -1.32], ["Al", 4.08, -1.37, 1.42], ["Al", -1.43, -1.37, -4.09]], "+1": [["Ga", 1.4, -1.49, -1.41], ["Al", -1.51, -1.48, 1.53], ["Al", -1.55, 1.54, -1.46], ["Al", 1.47, 1.54, 1.55], ["P", 2.71, 0.1, 0.12], ["P", -0.14, 0.1, -2.71], ["P", -0.06, 2.72, 0.07], ["P", -2.74, 0.04, 0.04], ["P", -0.02, 0.04, 2.74], ["P", -0.11, -2.76, 0.12], ["Al", 1.3, 1.41, -4.05], ["Al", 4.06, 1.42, -1.29], ["Al", 4.05, -1.33, 1.45], ["Al", -1.46, -1.34, -4.06], ["Al", -1.45, -4.07, -1.32], ["Al", 1.33, -4.07, 1.45]], "0": [["Ga", 1.4, -1.47, -1.41], ["Al", -1.5, 1.54, -1.43], ["Al", 1.45, 1.54, 1.49], ["Al", -1.5, -1.47, 1.52], ["P", -2.73, 0.04, 0.04], ["P", 2.73, 0.09, 0.12], ["P", -0.01, 0.04, 2.73], ["P", -0.13, 0.1, -2.73], ["P", -0.1, -2.75, 0.11], ["P", -0.06, 2.78, 0.06], ["Al", 1.29, 1.42, -4.05], ["Al", 4.06, 1.42, -1.28], ["Al", 4.06, -1.33, 1.43], ["Al", -1.43, -4.06, -1.32], ["Al", 1.33, -4.06, 1.44], ["Al", -1.44, -1.33, -4.06]], "-1": [["Ga", 1.44, -1.39, -1.44], ["Al", -1.5, -1.41, 1.51], ["Al", -1.51, 1.51, -1.43], ["Al", 1.44, 1.51, 1.52], ["P", -0.09, -2.71, 0.09], ["P", 2.74, 0.12, 0.14], ["P", -0.14, 0.12, -2.74], ["P", -2.76, 0.06, 0.05], ["P", -0.05, 2.76, 0.05], ["P", -0.02, 0.06, 2.76], ["Al", -1.43, -4.03, -1.31], ["Al", 1.32, -4.03, 1.43], ["Al", 1.3, 1.43, -4.04], ["Al", 4.06, 1.43, -1.28], ["Al", 4.05, -1.29, 1.45], ["Al", -1.45, -1.3, -4.05]]}}}, "notes": {"on all the methods": ["Charges from +5 to −1 were calculated, in a supercell of 48 atoms whose images lie 9.5 Å apart. There, at one mean-value k-point, away from Γ, VASP relaxed 217 defect structures with PBEsol, and then, with r²SCAN, the best at each charge that the defect held. A relaxation stops, often at its first step in the second functional, once it is predicted to gain under 4 meV more in the first or 8 meV in the second (16 after its first step), and that gain is counted. One that runs out of steps may have up to 50 meV left. The size correction (after Kumagai and Oba) uses a static permittivity of 10.0. Of the structures in PBEsol, 160 began from random places, at charges of +5, +4, +3, +2, +1, 0 and −1. An earlier best structure at each such charge was also relaxed further in PBEsol, towards a tolerance of 0.2 meV. Where PBEsol left other forms near the best there, the lowest few were relaxed in r²SCAN too. Last, five in PBEsol began from the best structure of a nearby charge. That stage found no clearly lower state that is counted.", "Only its likeliest places and some random ones were calculated, so a lower one may have been missed.", "A guest that takes a host atom's site, and leaves that atom between the others, can count as this defect too, but the search often misses such forms. The values aren't compared with those of the two as separate defects, which may cost less.", "Only the nearest neighbours are listed, so longer bonds may be left out.", "Every value leaves out spin–orbit coupling, which in r²SCAN narrows the host's gap by 0.02 eV (1%). It is strong in the 5d shell of Ta, so any level or spin that involves that shell is less sure.", "The host was relaxed with its symmetry kept. On a coarser k-mesh that both codes took, VASP's gap with the supercell's PAW files differs from our DFT code's in HSE06 by +0.003 eV (+0.1%), and in DD-RSH-CAM by +0.009 eV (+0.4%).", "DD-RSH-CAM's share of exact exchange comes from the electronic permittivity in r²SCAN, and wasn't made self-consistent. Fitted to the screening in the random-phase approximation on r²SCAN's bands, its inverse range is 1.24 Å⁻¹.", "The search can still miss a lower structure. In 91 settled defects of a random sample, twelve further random starting structures at each charge that they held lowered the least energy at some Fermi level by over 0.1 eV in 11, in r²SCAN's first supercell. The median of those falls was 0.4 eV (17% of the gap), and the largest 1.9 eV. Counting unstable charges too, 27 of 424 states fell by over 0.1 eV. This record's search had one more round than was tested there, and how often that still misses a structure wasn't measured.", "To scale any error here, 0.1 eV is 4.3% of this crystal's gap in HSE06. The tests and other runs of ours that the methods' notes cite mostly used earlier builds of the programs."], "on r²SCAN": ["Aligned by the mean electrostatic potential, HSE06's valence-band top lies 0.29 eV below r²SCAN's, and its conduction-band bottom 0.08 eV above r²SCAN's, whose gap is 1.94 eV with the supercell's settings. Unless it is said below, a deep level stays put while those edges move, so its depth changes by that edge's shift.", "With r²SCAN, VASP also relaxed the states that are stable or nearly so in a larger supercell, of 96 atoms whose images lie 13.4 Å apart, and corrected them likewise. That changed their energies by +0.12 eV at +3, +0.06 eV at +2, +0.06 eV at +1, +0.17 eV at 0 and +0.19 eV at −1. The results include those changes, while the structures and the relaxation that follows a capture are the first cell's. Any other charge takes the change of the nearest one that was repeated. Counting from the valence-band top, the first cell alone gave (+3/+2) at 0.07 eV; (+2/+1) at 1.05 eV; (+1/0) at 1.66 eV; (0/−1) at 2.26 eV. A still larger cell might move (+1/0) by up to as much again, either way.", "At a charge of +3, with two unpaired electrons and 84% of the atoms' spin on one Ta, it has 1 Ga at 2.63 Å, 3 Al at 2.64 Å and 6 P at 2.64 to 2.75 Å. At a charge of +2, with three unpaired electrons and 80% of the atoms' spin on one Ta, it has 1 Ga at 2.58 Å, 3 Al at 2.62 Å and 6 P at 2.72 Å. At a charge of +1, with two unpaired electrons and 82% of the atoms' spin on one Ta, it has 1 Ga at 2.49 Å, 3 Al at 2.63 Å and 6 P at 2.72 to 2.77 Å. At a charge of 0, with one unpaired electron and 81% of the atoms' spin on one Ta, it has 1 Ga at 2.48 Å, 3 Al at 2.59 Å and 6 P at 2.73 to 2.78 Å. At a charge of −1, it has 1 Ga at 2.47 Å, 3 Al at 2.55 to 2.58 Å and 6 P at 2.71 to 2.77 Å.", "At a charge of +5 it or the atoms near it can rearrange, but the best such structure that was found misses being stable by 0.46 eV where it comes nearest: it has 4 P at 2.36 Å.", "These energies put the crystal 3 meV per atom above its competing phases of other formulas, which is within the functional's error, so it is taken as level with them, which narrows the chemical potentials' range or fixes them. From its element at 0 K, whatever else that would form, it costs 1.00 eV less.", "At a charge of +2 the defect can capture an electron from the conduction-band bottom, which frees 1.25 eV. The atoms then move, by 1.3 amu^½ Å in mass-weighted distance, and give 0.16 eV to phonons, so the emission peaks at 1.09 eV. Of that relaxation, 0.05 eV is the correction for the cell's size, mostly for the ions' polarisation beyond it. The motion and its forces are only those within the cell. By the forces that set off that motion, the phonons' mean energy is 34 meV, and so the Huang–Rhys factor is 4.8. That makes the band 0.18 eV wide at half its height in the cold, and 0.23 eV at 300 K. The two states' parabolas cross 1.8 eV up, which is the classical barrier to capture without light. Any error in HSE06's gap passes into these energies. Stiff modes rule the phonons' mean energy, so the Huang–Rhys factor is a lower bound. This isn't the light of a transition within Ta's own d or f shells, which wasn't calculated. In our tests of an earlier version of this method in GaN, emission peaks were 0.15 to 0.9 eV too low, or 4 to 26% of its gap.", "Where Ta has a partly filled d or f shell, its levels are less sure, since r²SCAN misplaces such a shell. That near the valence-band top, and at so high a charge, (+3/+2) may not lie in the gap at all, given the error of the correction for the cell's size.", "At a charge of +4, where it isn't stable, the last carriers may be the band's own, which only so small a cell holds near the defect. The size correction reaches 5.2 eV in the first supercell, so the energy at a charge of +5, +4 and +3 is less sure. The level (+3/+2) lies inside r²SCAN's own valence band, and would leave the gap if it moved with that edge to HSE06's. The level (0/−1) lies inside r²SCAN's own conduction band, and would leave the gap if it moved with that edge to HSE06's. The level (0/−1) lies so near the conduction-band bottom that the charge −1 may not be stable.", "The chemical potentials rest on energies at 0 K in r²SCAN, by our DFT code, of the elements, the host and any competing phases, each relaxed within its symmetry and searched for lower magnetic states in small cells. Those phases were picked from lists of known and predicted crystals by earlier calculations and learned potentials' estimates, so one may have been missed. Unmeasured cells that seem to be only the host with a little of the guest weren't counted."], "on HSE06": ["Our DFT code then relaxed the perfect cell and seven of the defect's structures in HSE06, on the same lattice. The perfect cell's atoms hardly moved. The valence-band top and the gap of 2.31 eV are HSE06's by our DFT code for the crystal's own cell, whose atoms were relaxed likewise, but on a k-mesh and with its symmetry kept. That hardly changed the gap.", "At each structure's end our DFT code searched for a lower electronic state, with the net spin free. The atoms were held in that search, so it can miss a state that is lower only once they have moved. For the states that count it found none more than 0.03 eV lower.", "With r²SCAN, VASP also relaxed the states that are stable or nearly so in a larger supercell, of 96 atoms whose images lie 13.4 Å apart, and corrected them likewise. That changed their energies by +0.12 eV at +3, +0.06 eV at +2, +0.06 eV at +1, +0.17 eV at 0 and +0.19 eV at −1. HSE06 wasn't run in that cell, and its energies at those charges are given the same changes. A still larger cell might move a level by up to as much again, either way. Any other charge takes the change of the nearest one that was repeated.", "As the Fermi level rises through the gap, the defect's charge goes from +2 to +1, then 0, then −1. (+2/+1) lies 1.07 eV above the valence-band top and 1.24 eV below the conduction-band bottom. (+1/0) lies 1.80 eV above the valence-band top and 0.50 eV below the conduction-band bottom. (0/−1) lies 2.31 eV above the valence-band top and 0.00 eV below the conduction-band bottom.", "Counting from the valence-band top, the study from r²SCAN's energies, in the same gap, has (+3/+2) at 0.01 eV; (+2/+1) at 1.05 eV; (+1/0) at 1.77 eV; (0/−1) at 2.28 eV.", "At a charge of +2, with three unpaired electrons and 54% of the atoms' spin on one Ta, it has 1 Ga at 2.60 Å, 3 Al at 2.64 Å and 6 P at 2.70 Å. At a charge of +1, with two unpaired electrons and 57% of the atoms' spin on one Ta, it has 1 Ga at 2.50 Å, 3 Al at 2.63 to 2.66 Å and 6 P at 2.70 to 2.75 Å. At a charge of 0, with one unpaired electron and 58% of the atoms' spin on one Ta, it has 1 Ga at 2.50 Å, 3 Al at 2.61 Å and 6 P at 2.71 to 2.76 Å. At a charge of −1, it has 1 Ga at 2.50 Å, 3 Al at 2.58 Å and 6 P at 2.70 to 2.74 Å.", "At a charge of +5 it can rearrange, but the best such structure that was found misses being stable by 0.61 eV where it comes nearest: it has 4 P at 2.37 Å.", "The defect's own relaxation in HSE06 gained 0.01 eV at +5, 0.01 eV at +4, 0.02 eV at +3, 0.02 eV at +2, 0.02 eV at +1, 0.02 eV at 0 and 0.01 eV at −1.", "At a charge of +2 the defect can capture an electron from the conduction-band bottom, which frees 1.24 eV. The atoms then move, by 1.4 amu^½ Å in mass-weighted distance, and give 0.19 eV to phonons, so the emission peaks at 1.05 eV. Of that relaxation, 0.05 eV is the correction for the cell's size, mostly for the ions' polarisation beyond it. The motion and its forces are only those within the cell. By the forces that set off that motion, the phonons' mean energy is 34 meV, and so the Huang–Rhys factor is 5.4. That makes the band 0.19 eV wide at half its height in the cold, and 0.25 eV at 300 K. The two states' parabolas cross 1.5 eV up, which is the classical barrier to capture without light. Any error in HSE06's gap passes into these energies. Stiff modes rule the phonons' mean energy, so the Huang–Rhys factor is a lower bound. This isn't the light of a transition within Ta's own d or f shells, which wasn't calculated. This hybrid's light, as it's calculated here, wasn't checked against measurement.", "Where Ta has a partly filled d or f shell, its levels are less sure, since its starting structures and spins come from semilocal functionals, and a hybrid too can misplace such a shell.", "The level (0/−1) lies so near the conduction-band bottom that the charge −1 may not be stable."], "on DD-RSH-CAM": ["Our DFT code then relaxed the perfect cell and seven of the defect's structures in DD-RSH-CAM, on the same lattice. The perfect cell's atoms moved by up to 0.01 Å, which gained 0.01 eV, and the defect's structures were given the same moves beforehand. The valence-band top and the gap of 2.46 eV are DD-RSH-CAM's by our DFT code for the crystal's own cell, whose atoms were relaxed likewise, but on a k-mesh and with its symmetry kept. That widened the gap by 0.01 eV. DD-RSH-CAM's share of exact exchange falls from 100% at short range to 13% at long range, which is the inverse of the crystal's electronic permittivity, and is half way between at 0.4 Å.", "At each structure's end our DFT code searched for a lower electronic state, with the net spin free. The atoms were held in that search, so it can miss a state that is lower only once they have moved. For the states that count it found none more than 0.03 eV lower.", "With r²SCAN, VASP also relaxed the states that are stable or nearly so in a larger supercell, of 96 atoms whose images lie 13.4 Å apart, and corrected them likewise. That changed their energies by +0.12 eV at +3, +0.06 eV at +2, +0.06 eV at +1, +0.17 eV at 0 and +0.19 eV at −1. DD-RSH-CAM wasn't run in that cell, and its energies at those charges are given the same changes. A still larger cell might move a level by up to as much again, either way. Any other charge takes the change of the nearest one that was repeated.", "As the Fermi level rises through the gap, the defect's charge goes from +3 to +2, then +1, then 0, then −1. (+3/+2) lies 0.03 eV above the valence-band top and 2.43 eV below the conduction-band bottom. (+2/+1) lies 1.21 eV above the valence-band top and 1.25 eV below the conduction-band bottom. (+1/0) lies 1.89 eV above the valence-band top and 0.57 eV below the conduction-band bottom. (0/−1) lies 2.39 eV above the valence-band top and 0.07 eV below the conduction-band bottom.", "Counting from the valence-band top, the study from r²SCAN's energies, in HSE06's gap of 2.3 eV, has (+3/+2) at 0.01 eV; (+2/+1) at 1.05 eV; (+1/0) at 1.77 eV; (0/−1) at 2.28 eV. That puts (+3/+2) 2.30 eV, (+2/+1) 1.25 eV, (+1/0) 0.53 eV and (0/−1) 0.02 eV below HSE06's conduction-band bottom.", "At a charge of +3, with two unpaired electrons and 59% of the atoms' spin on one Ta, it has 6 P at 2.63 to 2.72 Å, 1 Ga at 2.66 Å and 3 Al at 2.66 Å. At a charge of +2, with three unpaired electrons and 55% of the atoms' spin on one Ta, it has 1 Ga at 2.61 Å, 3 Al at 2.64 Å and 6 P at 2.70 Å. At a charge of +1, with two unpaired electrons and 57% of the atoms' spin on one Ta, it has 1 Ga at 2.52 Å, 3 Al at 2.63 to 2.65 Å and 6 P at 2.70 to 2.75 Å. At a charge of 0, with one unpaired electron and 60% of the atoms' spin on one Ta, it has 1 Ga at 2.51 Å, 3 Al at 2.60 Å and 6 P at 2.70 to 2.75 Å. At a charge of −1, it has 1 Ga at 2.50 Å, 3 Al at 2.57 Å and 6 P at 2.71 to 2.74 Å.", "At a charge of +5 it can rearrange, but the best such structure that was found misses being stable by 0.46 eV where it comes nearest: it has 4 P at 2.37 Å.", "The defect's own relaxation in DD-RSH-CAM gained 0.02 eV at +5, 0.02 eV at +4, 0.03 eV at +3, 0.03 eV at +2, 0.03 eV at +1, 0.03 eV at 0 and 0.02 eV at −1.", "At a charge of +2 the defect can capture an electron from the conduction-band bottom, which frees 1.25 eV. The atoms then move, by 1.4 amu^½ Å in mass-weighted distance, and give 0.17 eV to phonons, so the emission peaks at 1.08 eV. Of that relaxation, 0.05 eV is the correction for the cell's size, mostly for the ions' polarisation beyond it. The motion and its forces are only those within the cell. By the forces that set off that motion, the phonons' mean energy is 35 meV, and so the Huang–Rhys factor is 4.9. That makes the band 0.18 eV wide at half its height in the cold, and 0.24 eV at 300 K. The two states' parabolas cross 1.7 eV up, which is the classical barrier to capture without light. Any error in DD-RSH-CAM's gap passes into these energies. Stiff modes rule the phonons' mean energy, so the Huang–Rhys factor is a lower bound. This isn't the light of a transition within Ta's own d or f shells, which wasn't calculated. This hybrid's light, as it's calculated here, wasn't checked against measurement.", "Where Ta has a partly filled d or f shell, its levels are less sure, since its starting structures and spins come from semilocal functionals, and a hybrid too can misplace such a shell. That near the valence-band top, and at so high a charge, (+3/+2) may not lie in the gap at all, given the error of the correction for the cell's size.", "The level (0/−1) lies so near the conduction-band bottom that the charge −1 may not be stable."]}, "run_times": ["HSE06 single point, with a search for lower states, in our DFT code, 2 runs (48 to 49 atoms): 61 to 299 s each on 8 vCPUs (AMD EPYC, Intel Xeon).", "HSE06 relaxation, with a search for lower states, in our DFT code, 8 runs (48 to 49 atoms): 26 to 1,281 s each on 8 vCPUs (AMD EPYC, Intel Xeon).", "HSE06 band edges of the host in our DFT code (8 atoms): 6 s on 16 vCPUs (AMD EPYC).", "HSE06 relaxation of the host's own cell in our DFT code (8 atoms): 13 s on 8 vCPUs (AMD EPYC).", "HSE06 band edges of the host in our DFT code (8 atoms): 11 s on 8 vCPUs (AMD EPYC).", "DD-RSH-CAM single point, with a search for lower states, in our DFT code, 2 runs (48 to 49 atoms): 70 to 672 s each on 8 vCPUs (AMD EPYC, Intel Xeon).", "DD-RSH-CAM relaxation, with a search for lower states, in our DFT code, 8 runs (48 to 49 atoms): 40 to 699 s each on 8 vCPUs (AMD EPYC, Intel Xeon).", "DD-RSH-CAM band edges of the host in our DFT code (8 atoms): 5 s on 16 vCPUs (AMD EPYC).", "DD-RSH-CAM relaxation of the host's own cell in our DFT code (8 atoms): 17 s on 8 vCPUs (AMD EPYC).", "DD-RSH-CAM band edges of the host in our DFT code (8 atoms): 25 s on 8 vCPUs (Intel Xeon).", "HSE06 single point of a reference in our DFT code (1 atoms): 13 s on 8 vCPUs (AMD EPYC).", "r²SCAN single point, with a search for lower states, in our DFT code, 6 runs (48 to 49 atoms): 26 to 124 s each on 8 vCPUs (AMD EPYC, Intel Xeon).", "r²SCAN single point of a reference in our DFT code (1 atoms): 5 s on 8 vCPUs (Intel Xeon).", "G₀W₀ of the host in our DFT code (8 atoms): 7 s on 16 vCPUs (AMD EPYC).", "G₀W₀ of a doped supercell in our DFT code (49 atoms): 44 s on 16 vCPUs (AMD EPYC)."]}